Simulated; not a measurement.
{"formula": "FeCm3O6", "space_group": "Cmc2_1", "property": "Bader charges", "method": {"name": "r²SCAN+U (U = 2.5 eV on Fe), with Bader's analysis of the density", "program": "our DFT code", "known_error": "In our tests on over 100 crystals, our DFT code's and VASP's mean charges of an element differed by 0.01 e in the median, and by about 0.3 e at most, in perchlorates, where our DFT code's match a calculation with all the electrons."}, "notes": ["A Bader charge is not an oxidation state: in a salt it's usually smaller, and in an alloy it also counts how the atoms share the space.", "Our own script averages the atoms' charges, and gives any maximum of the density on a bond between two like atoms of a non-metal or metalloid to those atoms.", "The values leave out spin–orbit coupling.", "The remaining notes are on the crystal's structure and ground state.", "Nearly all the compounds of Cm from which the hull is built are copies of like elements' compounds, so a missing competing phase is likelier than usual.", "In our tests on oxides, the gap in r²SCAN with a U missed measured ones by 0.5 eV on average, and was about as often too wide as too narrow.", "With spin–orbit coupling a gap in r²SCAN+U is usually too narrow, so it needn't be nearer the real one than the gap without.", "r²SCAN+U can choose the wrong magnetic order, or give one to a crystal that really has none."], "caution": "The crystal's structure or ground state is in some doubt; see the notes after the results.", "values": {"mean_charges_e": {"Fe": 1.72, "Cm": 2.11, "O": -1.34}, "mean_basin_volumes_Å3": {"Fe": 10.2, "Cm": 17.2, "O": 14.0}}, "structure": {"cell": {"a": 9.129, "b": 11.439, "c": 5.575}, "sites": [["Fe", "4a", 0, 0.1925, 0], ["Cm", "4a", 0, 0.396, 0.423], ["Cm", "8b", 0.1917, 0.1059, 0.4678], ["O", "4a", 0, 0.0405, 0.1409], ["O", "4a", 0, 0.2164, 0.6656], ["O", "8b", 0.1569, 0.262, 0.1722], ["O", "8b", 0.1598, 0.4857, 0.6966]], "relaxed_in": "r²SCAN+U (U = 2.5 eV on Fe)", "starting_structure": "a guess, made by putting other elements into another crystal's structure, with its cell estimated from like compounds, by learned potentials and a fit to DFT's volumes"}, "ground_state": {"method": "r²SCAN+U", "program": "our DFT code", "energy_above_hull_meV_per_atom": 1, "magnetic_order": "antiferromagnetic"}, "notes_on_the_results": {"notes": ["The remaining notes are on the crystal's structure and ground state.", "The ground state's band edges weren't searched for again with spin–orbit coupling, so its gap with that may be too wide."]}, "run_times": {"this_property": ["Our DFT code, r²SCAN+U single point with Bader charges (40 atoms, 64 k-points, spin-polarised): 3.2 min on 16 vCPUs (Intel Xeon)."]}}